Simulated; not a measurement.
{"property": "core-level binding energies and their shifts (XPS)", "surface": "bare Rh(111)", "species": "PH3 (phosphine), after a reaction on the surface. It is split into HP (bonded to the surface's Rh) and 2 × H (bonded to the surface's Rh). Within the adsorbate 2 P–H bonds opened.", "structure_from": "r²SCAN+rVV10 in our DFT code relaxed it, after a search with a learned potential. That search was for the whole adsorbate and met this product on the way, so other products may lie lower, and the barrier to it wasn't calculated. In that functional it lies at -3.64 eV from the clean slab and the free adsorbate.", "series": ["Core levels of the products of the adsorption of the hydrides of Si, P, S and Cl on bare Rh(111), changing the element", "Core levels of the products of the adsorption of the hydrides of group 15 on bare Rh(111), changing the element", "Core levels of the products of the adsorption of the compounds MH3 on bare Rh(111), changing the central atom M", "Core levels of the products of the adsorption of PH3 on the close-packed faces of bare metals, changing the metal"], "slab": "The slab was cut from the bulk crystal, with 4 atomic layers. The lowest 2 are held at the bulk's places. Here its cell has 64 Rh, P and 3 H in all, on 0.99 nm², which makes 1.01 of the added species per nm².", "definition": "A binding energy is the energy that takes one electron out of that atom's core shell, with the other electrons relaxed and the nuclei held, as in the main line of an X-ray photoelectron spectrum (XPS). It counts from the Fermi level. For a shift from a gas, the clean face's work function is added. A shift is this line less the other, so that a positive one is a higher binding energy. Its initial-state part is the change in the depth of the shell's Kohn–Sham level without a hole, and its final-state part is the rest, which is negative where the hole is better screened. Satellites, multiplets and vibrations are left out.", "method": "Plane-wave PAW DFT in VASP 6.6.1, in r²SCAN, RPBE and PBEsol, all on that one structure, with a cutoff of 450 eV, real-space projectors, Gaussian smearing of 0.15 eV, a Γ-centred 3×3 mesh, and the Coulomb kernel cut off across the vacuum. The PAW files are Rh, P_GW and H. Each energy is the difference of two self-consistent total energies, with and without the hole (ΔSCF). The hole is spherical and has no spin, and the rest of the core is frozen. The runs have no spin. The electron goes to the Fermi level. Our own classical correction, for a charge and its mirror image with the calculated dipole, takes out the repulsion of the hole's periodic images. Charges are Bader's, from critic2, and count the hole's own. They're only a rough guide to a shift, since a hole makes its atom's basin swell, and the border between two atoms of one element moves easily. So a species' gain of Bader electrons overstates what the hole draws from the slab, most of all where its atom is bonded to the surface. A bond here is a distance within about 0.4 Å of the sum of two covalent radii.", "scale": "The calculation gives only differences, so each functional is made to match one measured line of each element, which no shift depends on: P 2p3/2 at 137.04 eV in PH3 gas (our estimate from the 136.87 eV of Perry et al., 1974, on a later calibration); Rh 3d5/2 at 307.2 eV from the Fermi level in rhodium (as given by the X-Ray Data Booklet).", "known_errors": "Our lab check was on faces of metals, clean and with atoms or small molecules. r²SCAN missed 19 measured shifts of the substrate's own top atoms by 0.07 eV on average, or 20% of their mean size (RPBE by 0.06 eV and PBEsol by 0.06 eV), and by 0.1 at most, and had the right sign in 15 of the 15 of 0.2 eV or more. It missed 34 binding energies by 0.20 eV on average, or 0.05% (RPBE by 0.26 eV and PBEsol by 0.27 eV), and by 0.7 at most. In a change of those from one species or surface to another it missed by 0.29 eV, or 23% of the changes' mean size. That met our own marks. It had no case like this one, with such a species on this sort of substrate, so these values' errors may be larger. On the molecules by which we chose the PAW files, r²SCAN's shifts differed on average from those of all-electron PySCF, whose whole core relaxes, by 0.25 eV for P (7%; 6 molecules; 0.10 eV in the final-state part alone). No all-electron calculation has tested the frozen core of Rh. In tests on Al, Cu or Ru, a line moved by 0.02 eV on average and 0.07 at most with the holes twice as far apart, at the same coverage (6 holes, in PBEsol); by 0.01 eV on average and 0.02 at most with a finer k-mesh (6 holes, in PBEsol); by 0.04 eV on average and 0.14 at most with a cutoff of 600 eV and exact projectors (6 holes, in r²SCAN). At the top of a tall species the holes' distance moved one by 0.11 eV. No thicker slab of a metal was tested. No shift of a surface species from a free molecule was checked against measurements, and such a one also has the error of the face's vacuum level. The lines are for this coverage, and include the field of the species in the other cells. In three PBEsol tests outside metals, a quarter of the coverage moved a line by 0.14 to 0.37 eV, or 14 to 27% of the species' change to the vacuum level. A line also depends on its structure: bonds 0.02 Å shorter moved one molecule's Hf 4f by 0.22 eV.", "substrate": {"about": "Its own lines are of a hole in a supercell of 64 atoms of the bulk crystal, at the slab's calculated lattice. The scales' crystals have lattices of their own, so even a pure metal's line can differ a little from the one that sets its scale.", "binding_energy_eV": {"Rh 3d5/2": {"r²SCAN": 307.22, "RPBE": 307.22, "PBEsol": 307.22}}, "clean_face's_work_function_eV": {"r²SCAN": 5.14, "RPBE": 4.97, "PBEsol": 5.29}, "work_function_with_the_species_in_r²SCAN_eV": 4.86}, "lines": [{"line": "P 2p3/2", "atom": "P1", "which_is": "P in HP, bonded to H, and to 3 Rh of the surface", "atoms_like_it_with_itself": 1, "bond_lengths_ang": {"H": [1.42], "surface Rh": [2.2, 2.2, 2.2]}, "height_over_the_clean_face's_outermost_heavy_atom_ang": 1.6, "binding_energy_eV": {"r²SCAN": 129.29, "RPBE": 129.34, "PBEsol": 129.41}, "shifts": [{"from": "free PH3's P bonded to 3 H", "eV": {"r²SCAN": -2.62, "RPBE": -2.73, "PBEsol": -2.34}, "initial-state_part_in_r²SCAN_eV": 1.71, "final-state_part_in_r²SCAN_eV": -4.33}], "in_r²SCAN": {"bader_charge_without_and_with_the_hole_e": [0.66, -0.15], "species'_gain_of_bader_electrons_with_the_hole": 1.35, "correction_for_the_hole's_images_already_included_eV": 0.0}}, {"line": "Rh 3d5/2", "atom": "Rh2", "which_is": "surface Rh bonded to H and 9 Rh, and to P of the species", "atoms_like_it_with_itself": 2, "bond_lengths_ang": {"H": [1.79], "Rh": "2.68 to 2.80", "species P": [2.2]}, "height_over_the_clean_face's_outermost_heavy_atom_ang": 0.1, "binding_energy_eV": {"r²SCAN": 307.18, "RPBE": 307.15, "PBEsol": 307.11}, "shifts": [{"from": "the substrate's own line", "eV": {"r²SCAN": -0.04, "RPBE": -0.07, "PBEsol": -0.11}, "initial-state_part_in_r²SCAN_eV": -0.31, "final-state_part_in_r²SCAN_eV": 0.27}], "in_r²SCAN": {"bader_charge_without_and_with_the_hole_e": [-0.06, -0.17], "correction_for_the_hole's_images_already_included_eV": 0.0}}, {"line": "Rh 3d5/2", "atom": "Rh3", "which_is": "surface Rh bonded to H and 9 Rh", "atoms_like_it_with_itself": 4, "bond_lengths_ang": {"H": [1.87], "Rh": "2.62 to 2.75"}, "height_over_the_clean_face's_outermost_heavy_atom_ang": 0.0, "binding_energy_eV": {"r²SCAN": 306.82, "RPBE": 306.81, "PBEsol": 306.8}, "shifts": [{"from": "the substrate's own line", "eV": {"r²SCAN": -0.4, "RPBE": -0.41, "PBEsol": -0.41}, "initial-state_part_in_r²SCAN_eV": -0.45, "final-state_part_in_r²SCAN_eV": 0.05}], "in_r²SCAN": {"bader_charge_without_and_with_the_hole_e": [-0.01, -0.12], "correction_for_the_hole's_images_already_included_eV": 0.0}}, {"line": "Rh 3d5/2", "atom": "Rh4", "which_is": "surface Rh bonded to 9 Rh, and to P of the species", "atoms_like_it_with_itself": 1, "bond_lengths_ang": {"Rh": "2.61 to 2.80", "species P": [2.2]}, "height_over_the_clean_face's_outermost_heavy_atom_ang": 0.1, "binding_energy_eV": {"r²SCAN": 307.12, "RPBE": 307.1, "PBEsol": 307.07}, "shifts": [{"from": "the substrate's own line", "eV": {"r²SCAN": -0.1, "RPBE": -0.12, "PBEsol": -0.15}, "initial-state_part_in_r²SCAN_eV": -0.32, "final-state_part_in_r²SCAN_eV": 0.22}], "in_r²SCAN": {"bader_charge_without_and_with_the_hole_e": [-0.11, -0.22], "correction_for_the_hole's_images_already_included_eV": 0.0}}], "agreement_of_the_functionals": {"shifts_whose_sign_they_agree_on": 2, "shifts_whose_sign_they_disagree_on": 0, "other_shifts_within_0.1_eV_of_zero_in_one_or_more": 2, "their_mean_span": "0.13 eV, or 16% of the shifts' mean size"}, "clean_face's_top_atoms'_binding_energies_in_r²SCAN_eV": ["Rh bonded to 9 Rh, 0.0 Å deep: 306.79", "Rh bonded to 12 Rh, 2.2 Å deep: 307.41"], "structure": {"about": "In Å, with z along the outward normal. The atoms with lines are numbered, and the rest of the species and the slab's nearest atoms follow.", "cell_ang": [[10.714, 0.0, 0.0], [-5.357, 9.279, 0.0], [0.0, 0.0, 20.0]], "atoms": ["P1 0.00 0.00 0.00", "Rh2 -1.44 -0.76 -1.49", "Rh3 3.92 -5.35 -1.58", "Rh4 1.36 -0.79 -1.53", "H -0.01 0.00 1.42", "H -2.78 -1.53 -0.58", "H 5.30 -6.11 -0.58", "Rh -0.06 1.63 -1.49", "Rh 2.63 -3.07 -1.61", "Rh 3.97 -0.74 -1.61", "Rh 2.63 -4.61 -3.77", "Rh 1.27 -5.38 -1.62", "Rh 5.28 -3.05 -1.61", "Rh 1.27 -2.28 -3.76", "Rh 5.30 -4.61 -3.76", "Rh 2.61 0.04 -3.76", "Rh -2.75 -3.10 -1.59", "Rh 3.97 -6.94 -3.75", "Rh -4.12 -0.72 -1.58", "Rh 2.57 -7.67 -1.61", "Rh 2.66 1.59 -1.61", "Rh -0.04 -3.10 -1.61", "Rh -1.39 -2.28 -3.75", "Rh -2.72 0.03 -3.75", "Rh 6.67 -5.35 -1.59", "Rh -0.06 0.04 -3.75"]}, "run_times": ["the ground state of a slab in VASP, in PBEsol and then RPBE and then r²SCAN (68 atoms): 1,601 s on 16 vCPUs (Intel Xeon).", "a core hole of a slab in VASP, in PBEsol and then RPBE and then r²SCAN, 4 runs (68 atoms): 1,558 to 2,975 s each on 16 vCPUs (AMD EPYC, Intel Xeon)."]}